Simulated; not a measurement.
{"formula": "Rh4ZnSi2", "space_group": "P4/mmm", "property": "orbital make-up of the electronic states", "method": {"name": "r²SCAN, with Löwdin's projections of the states", "program": "our DFT code", "known_error": "In our tests on 61 crystals, our DFT code and VASP agreed within 0.05 eV on a centre and 1 point on a share nine times in ten, but another choice of orbitals often changes a share by 10 to 60% of itself, and typically moves a centre by 0.1 eV, or by 0.3 for an early metal's d and 0.7 for a metal's p."}, "notes": ["Our DFT code projects the states on free atoms' orbitals, made orthogonal by Löwdin's method, and our own script averages over energy, so counts and shares are approximate.", "A shell's centre is the mean energy of the middle 80% of its filled states, over all its element's atoms, and its marks are the means around their 10% and 90% points. Its count includes its share of the bonds, so a formally empty shell has one too.", "In our tests against measurement (in arXiv:1505.05245 and arXiv:2007.11150), r²SCAN put the d states of Zn and Cd 1.6 to 3.2 eV too high.", "Energies are from the Fermi level, and states are counted down to −12 eV, or −17 for Zn 3d and Si 3p. A shell may have gaps between its marks, so its centre is a mean and needn't be a level. Weight in a distant band can pull a mark far out, and the centre too.", "Densities of states are of both spins, and are converged to about 5%, except beside narrow peaks and in dips. Those at the Fermi level are averaged over about 0.1 eV, so beside a steep edge they take in its tail.", "The rest of the states lies in shells that aren't named, such as most elements' outer s, or in no orbital, as between the atoms. Most metals' empty p shells aren't projected on, so their neighbours' counts and shares take in part of that weight."], "structure": {"cell": {"a": 4.059, "c": 5.734}, "sites": [["Rh", "4i", 0, 0.5, 0.2577], ["Zn", "1a", 0, 0, 0], ["Si", "1b", 0, 0, 0.5], ["Si", "1c", 0.5, 0.5, 0]], "relaxed_in": "r²SCAN", "starting_structure": "a calculated one from the Alexandria database"}, "values": {"filled_shells": {"Rh 4d": {"electrons_per_atom": 8.5, "centre_eV": -2.8, "lower_mark_eV": -5.6, "upper_mark_eV": -1.0}, "Zn 3d": {"electrons_per_atom": 9.9, "centre_eV": -7.58, "lower_mark_eV": -7.9, "upper_mark_eV": -6.0}, "Si 3p": {"electrons_per_atom": 2.7, "centre_eV": -4.49, "lower_mark_eV": -7.2, "upper_mark_eV": -1.7}}, "states_at_the_fermi_level_per_eV_per_atom": 0.31, "mean_states_per_eV_per_atom_in_ranges_from_the_fermi_level": {"−1.5 to 0 eV": 0.82, "−0.3 to 0 eV": 0.35, "0 to 0.3 eV": 0.28, "0 to 1.5 eV": 0.25}, "shares_at_the_fermi_level_percent": {"Rh 4d": 70, "Si 3p": 15, "Zn 3d": 1, "the rest": 14}, "states_at_the_fermi_level_per_eV_per_atom_of_its_element": {"Rh 4d": 0.38, "Zn 3d": 0.013, "Si 3p": 0.16}}, "ground_state": {"method": "r²SCAN", "program": "our DFT code", "energy_above_hull_meV_per_atom": 9, "magnetic_order": "none"}, "notes_on_the_results": {"notes": ["Within 1.5 eV of the Fermi level the density of states, per eV and atom and averaged over about 0.1 eV, is highest (1.37) at −1.10 eV. Within 1.5 eV of the Fermi level it is lowest (0.15) at +0.70 eV."]}, "run_times": {"this_property": ["Our DFT code, r²SCAN single point with density of states (7 atoms, 486 k-points, 3,072-point k-mesh for the density of states): 24 s on 4 vCPUs (AMD EPYC)."]}}